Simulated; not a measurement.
{"formula": "InAlF6", "space_group": "C2/m", "property": "spin–orbit splittings at the band edges", "method": {"name": "r²SCAN with spin–orbit coupling", "program": "dft", "known_error": "In our tests on 11 semiconductors with no atom heavier than tellurium, r²SCAN's split-off energies were typically 5% under the measured ones (in Carrier and Wei, arXiv:cond-mat/0403409), while its gaps are usually too narrow, and its spin splittings have had only one test against measurement (Sakano et al., arXiv:1205.3005)."}, "notes": ["The bands, and so the gap, were made self-consistent with spin–orbit coupling, with no atom moved.", "The crystal has an inversion, which with time reversal keeps every level twofold, so no band's spins are split.", "Coordinates of k are in the reciprocal axes of the conventional cell.", "The remaining notes are on the crystal's structure and ground state.", "The gap of a halide in r²SCAN+rVV10 is typically 25 to 35% too narrow, by our tests."], "caution": "The crystal's structure or ground state is in some doubt; see the notes after the results.", "structure": {"cell": {"a": 4.964, "b": 8.056, "c": 4.855, "beta": 103.02}, "sites": [["In", "2a", 0, 0, 0], ["Al", "2d", 0, 0.5, 0.5], ["F", "4i", 0.2487, 0, 0.7135], ["F", "8j", 0.2063, 0.3485, 0.7353]], "relaxed_in": "r²SCAN+rVV10", "starting_structure": "a calculated one from the Alexandria database"}, "values": {"r²SCAN_gap_without_the_coupling_eV": 5.89, "r²SCAN_gap_with_the_coupling_eV": 5.89, "valence_top_at": "near k = (0.38, 0, −0.56)", "conduction_bottom_at": "Γ", "valence_spin_splitting_meV": 0, "valence_spin_splitting_coefficient_α_eV_Å": 0, "conduction_spin_splitting_meV": 0, "conduction_spin_splitting_coefficient_α_eV_Å": 0}, "ground_state": {"method": "r²SCAN+rVV10", "program": "dft", "energy_above_hull_meV_per_atom": 80, "magnetic_order": "none"}, "notes_on_the_results": {"notes": ["Without the coupling, neither edge is a threefold level that lies clear of the other bands, so no split-off energy is given.", "The remaining notes are on the crystal's structure and ground state.", "Another structure of this formula, one from Alexandria in space group R-3, lies 77 meV per atom below the crystal."]}, "run_times": {"this_property": ["r²SCAN single point, 2 runs (8 atoms): 5 s (96 k-points) and 10 s (432 k-points) on 4 vCPUs (AMD EPYC).", "r²SCAN single point with band energies, 2 runs (8 atoms, 96 k-points): 5 s (bands at 32 k-points) and 10 s (bands at 193 k-points) on 4 vCPUs (AMD EPYC).", "r²SCAN+SOC single point with band energies (8 atoms, 96 k-points, with a search for the band edges over many further k-points): 12 s on 16 vCPUs (AMD EPYC).", "Together these used 5.2 vCPU-minutes."]}}